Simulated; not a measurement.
{"formula": "CsI", "space_group": "Pm-3m", "property": "sound speeds, the Debye temperature, and rough estimates of the thermal conductivity", "method": {"name": "Christoffel's equation for sound, starting from the crystal as relaxed in LAK", "program": "VASP 6.6.1", "run_in": "LAK", "by_quantity": ["Debye temperature, longitudinal speed of sound, transverse speed of sound: LAK, from the elastic constants"], "in_general": "The elastic constants, from strained cells in the ground state's own method, give the speeds and the Debye temperature. Cahill's model gives the conductivity of a glass, and Slack's formula a rough one for the crystal, with no scattering calculated and the anharmonicity guessed from Poisson's ratio. In our test on 51 measured crystals, with r²SCAN's elastic constants, Slack's was typically off by a factor of 2.6, either way. The ground state's own program gives the stresses. Our own scripts fit the elastic constants to them, and apply the published formulas."}, "structure": {"cell": {"a": 4.62}, "sites": [["Cs", "1a", 0, 0, 0], ["I", "1b", 0.5, 0.5, 0.5]], "relaxed_in": "LAK", "starting_structure": "a measured one from the Crystallography Open Database"}, "values": {"longitudinal_sound_speed_of_a_polycrystal_in_km/s": 2.42, "shear_sound_speed_of_a_polycrystal_in_km/s": 1.36, "Debye_mean_of_the_sound_speeds_in_km/s": 1.51, "highest_sound_speed_in_any_direction_in_km/s": 2.49, "lowest_sound_speed_in_any_direction_in_km/s": 1.3, "acoustic_impedance_of_a_polycrystal_in_MRayl": 10.6, "Debye_temperature_from_the_elastic_constants_in_K": 122, "least_lattice_thermal_conductivity_at_300_K_by_Cahill's_model_in_W/(m_K)": 0.21, "lattice_thermal_conductivity_at_300_K_by_Slack's_formula_in_W/(m_K)": 2.2}, "notes_on_the_results": {"notes": ["Sound, from the elastic constants by VASP's LAK: in a polycrystal 2.42 km/s lengthwise and 1.36 in shear, from a bulk modulus of 14.9 GPa, a shear modulus of 8.0 GPa and a density of 4.38 g/cm³. Its acoustic impedance is 10.6 MRayl.", "The three waves' speeds in km/s are 2.49, 1.30 and 1.30 along a. Over all directions they range from 1.30 to 2.49.", "Debye temperature: 122 K, from a mean speed of 1.51 km/s, which is over the single crystal's directions and weights the slowest waves most.", "Cahill's model gives 0.21 W/(m K) at 300 K for the conductivity that its lattice would have as a glass, which is roughly the least that it could have.", "Slack's formula gives 2.2 W/(m K) at 300 K, for 2 atoms in the primitive cell and a Grüneisen parameter of 1.61, which is only guessed from Poisson's ratio, 0.27. No scattering of phonons was calculated."]}, "run_times": {"this_calculation": ["The learned potential PET-OMat, finite-difference Hessian to precondition DFT's relaxation, 2 runs (2 atoms): 1 s each on 4 vCPUs (AMD EPYC).", "VASP, LAK relaxation in a fixed cell for the elastic constants, 2 runs (2 atoms, 256 k-points, 1 step): 53 to 58 s each on 4 vCPUs (Intel Xeon).", "Together these used 7.5 vCPU-minutes."]}}